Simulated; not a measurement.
{"material": "amorphous HfAl₂O₅", "defect": "electrons trapped by the film itself, singly and as a closed-shell pair", "method": "These results are calculated by density functional theory, in the hybrid HSE06 unless a key names another functional. The film is modelled by 6 periodic cells, with no surface, which were chosen from 8 for a low energy and a wide gap. First the learned potential PET-MAD-S 1.6 quenched them from the melt at about 70 K/ps, with springs to keep hot anions from pairing. r²SCAN then aged each by keeping whichever of over 100 local disturbances lowered it, and r²SCAN+rVV10 relaxed it to zero stress. Plain r²SCAN then relaxed its atoms once more. Each site is one cell, with the deepest trap that was found in it at each charge. A pair can lie elsewhere than a single carrier, or switch several bonds, so U needn't be one trap's. Our plane-wave PAW DFT code relaxed each charge at fixed volume and spin, first in r²SCAN (500 eV) from distorted starts and from the neighbouring charges' structures, and then in HSE06 (450 eV) from the best of those, at the k-point (¼, ¼, ¼), with Γ too for the band edges. Spin–orbit coupling and zero-point motion are left out. Charged cells have Kumagai and Oba's correction, and vertical levels that of Gake et al., both in our own code, with the film's dielectric constants from perturbation theory in r²SCAN, at Γ in one to three of its cells. A carrier that is trapped away from the defect gets a point charge of its own, even in a neutral cell. With a distant carrier the correction is rough, and can be off by more than the error stated below.", "known_error": "In our tests, mostly on vacancies, H and main-group guests in oxides and nitrides, a site's thermodynamic level in HSE06 moved by 0.05 eV in VASP at the same structures (root mean square), by 0.2 in a cell four times as large, and by 0.2 with 60% more starts, which moved a mean of six sites by 0.1. Most hardly moved, and a few by 1 eV or more. Those starts moved HSE06's vertical levels by 0.4 eV, and formation energies in both HSE06 and r²SCAN by 0.2, apart from two sites in Si₃N₄. Where we compared them, HSE06's gaps of such cells lay from about 1.5 eV under measured ones (SiO₂ and AlN) to about 1 over (Nb₂O₅), so whether a level near an edge is in a real film's gap isn't settled.", "check_against_measurements": "In HSE06, eleven vertical levels in amorphous oxides were 0.9 eV from measured absorption, photoemission and detrapping energies (root mean square), which misses our bar of 0.6, though an absorption also has the attraction that these leave out. The error in a change was 1.2 eV, against 2.1 for predicting none. HSE06's thermodynamic levels in two silicate glasses failed against redox potentials in melts: under 80% of pairs were in order, and changes were worse than predicting none. A melt compensates each charge and these cells don't, and the errors follow the defect's charge, by about 1 eV for each unit.", "definitions": "A level is the Fermi level at which two relaxed charges are equal in energy, whatever barrier lies between them. A vertical level keeps the atoms of its first charge, and has no attraction between electron and hole. Each method's edges are its own highest filled and lowest empty levels of the same cell with nothing added. They can be tail states, and they and the film's own traps can lie on the miscoordinated atoms that a fast quench leaves. U is the level at which a charge gains an electron less that at which it loses one. A carrier counts as spread if under about half of it lies in a sphere of 15 atoms' volume. So small a cell can't hold a shallow, hydrogen-like state. A state with no unpaired electron is spin-restricted. Each method has its own state of each charge, which is the lowest that it found, except that one with a spread carrier has to be 0.7 eV lower to count. Charges that weren't tried can be lower, as the film itself can trap further carriers. A bond is any contact within 0.45 Å of the covalent radii's sum that no third atom bridges at over 80°. But two cations, or two anions, that have two N or O neighbours in common count as bonded only if they share a filled orbital near the gap. An atom's spin or share is that in its Voronoi cell. Where a state lists contacts between the film's cations, two that have an N or O neighbour in common appear only if they share a filled orbital near the gap. A real bond can be missing from that list.", "charges_tried": ["0", "−1", "−2"], "site": "4 of 6", "the_host_cells_atoms_by_number_of_bonds_in_r2scan": {"Al": {"4": 11, "5": 14, "6": 3}, "Hf": {"5": 1, "6": 5, "7": 7, "8": 1}, "O": {"3": 56, "4": 14}}, "structure_before_relaxing_made_from_the_r2scan_host": {"lattice_angstrom": [[10.934, -0.14, -0.253], [-0.141, 10.723, 0.307], [-0.256, 0.307, 10.741]], "positions_angstrom": {"Al1": [0.9, 2.64, 5.91], "Al2": [6.84, 1.38, 4.79], "Al3": [3.0, 7.56, 7.32], "Al4": [10.13, 5.94, 3.9], "Al5": [8.46, 6.09, 8.1], "Al6": [3.9, 10.09, 0.85], "Al7": [1.89, 6.0, 2.63], "Al8": [7.35, 5.9, 5.12], "Al9": [3.39, 3.3, 1.44], "Al10": [8.33, 7.01, 1.86], "Al11": [2.04, 9.38, 3.43], "Al12": [5.08, 3.22, 9.23], "Al13": [4.95, 5.26, 10.71], "Al14": [5.94, 6.22, 2.27], "Al15": [8.97, 0.22, 1.01], "Al16": [9.82, 8.04, 5.86], "Al17": [10.55, 1.04, 7.69], "Al18": [1.89, 9.73, 9.58], "Al19": [10.2, 8.96, 8.16], "Al20": [4.28, 7.53, 0.59], "Al21": [4.8, 0.83, 2.6], "Al22": [3.01, 4.69, 5.43], "Al23": [5.06, 3.91, 3.64], "Al24": [5.84, 6.25, 7.98], "Al25": [6.7, 0.94, -0.03], "Al26": [0.56, 5.75, 6.93], "Al27": [4.24, 2.04, 6.36], "Al28": [8.37, 3.32, 3.87], "Hf29": [4.0, 7.22, 4.4], "Hf30": [5.2, 9.39, 6.72], "Hf31": [0.33, 3.38, 2.32], "Hf32": [2.12, 2.41, 9.11], "Hf33": [7.44, 0.82, 7.65], "Hf34": [1.56, 6.05, 10.22], "Hf35": [10.25, 0.5, 3.95], "Hf36": [8.27, 3.82, 0.59], "Hf37": [10.69, 8.16, 0.79], "Hf38": [6.69, 8.68, 10.14], "Hf39": [0.94, 0.61, 0.81], "Hf40": [10.09, 3.58, 8.93], "Hf41": [7.44, 9.19, 4.22], "Hf42": [1.86, 10.45, 6.56], "O43": [3.47, 10.21, 2.67], "O44": [1.66, 6.58, 8.1], "O45": [9.22, 10.41, 8.23], "O46": [0.13, 1.85, 9.86], "O47": [1.21, 11.11, 8.51], "O48": [4.93, 4.64, 1.82], "O49": [6.63, 3.05, 3.89], "O50": [6.11, 0.31, 3.58], "O51": [8.25, 7.4, 5.01], "O52": [1.39, 4.44, 6.02], "O53": [7.1, 5.65, 6.84], "O54": [1.16, 10.37, 4.58], "O55": [1.91, 2.19, 1.54], "O56": [6.97, 10.4, 6.09], "O57": [7.01, 7.81, 2.64], "O58": [2.44, 1.8, 5.98], "O59": [3.19, 5.27, 3.77], "O60": [5.22, 0.73, 0.87], "O61": [6.11, 3.84, 10.69], "O62": [9.22, 3.45, 2.39], "O63": [10.06, 10.07, 0.39], "O64": [6.19, 1.78, 9.06], "O65": [8.75, 7.68, 0.3], "O66": [9.27, 7.61, 7.56], "O67": [0.29, 8.8, 9.83], "O68": [1.02, 6.71, 1.07], "O69": [3.43, 6.35, 10.47], "O70": [-0.01, 1.0, 6.14], "O71": [8.74, 4.92, 4.53], "O72": [2.76, 9.15, 8.17], "O73": [6.19, 1.91, 6.39], "O74": [0.29, 9.06, 6.97], "O75": [4.41, 7.23, 2.35], "O76": [7.53, 10.19, 0.2], "O77": [0.53, 2.8, 7.7], "O78": [6.3, 9.81, 8.47], "O79": [2.5, 0.6, 10.35], "O80": [4.18, 0.24, 6.24], "O81": [8.42, 4.79, 9.39], "O82": [3.49, 6.19, 6.14], "O83": [5.21, 9.02, 0.2], "O84": [3.61, 3.36, 10.44], "O85": [7.11, 7.07, 8.9], "O86": [5.04, 4.98, 8.83], "O87": [10.49, 1.15, 1.88], "O88": [10.36, 3.62, 0.23], "O89": [-0.1, 6.77, 5.61], "O90": [3.15, 8.67, 5.77], "O91": [0.32, 2.59, 4.22], "O92": [8.98, 2.14, 7.96], "O93": [8.61, 1.71, 4.59], "O94": [10.08, 5.15, 7.61], "O95": [7.62, 5.42, 1.79], "O96": [0.99, 9.52, 2.05], "O97": [8.11, 1.76, 0.65], "O98": [5.64, 8.34, 5.02], "O99": [4.2, 2.47, 2.83], "O100": [4.32, 3.54, 5.32], "O101": [2.15, 4.62, 1.44], "O102": [9.31, 9.54, 5.07], "O103": [4.77, 7.62, 7.74], "O104": [9.88, 7.18, 2.62], "O105": [5.92, 6.62, 0.36], "O106": [5.86, 5.68, 4.08], "O107": [2.15, 7.62, 3.52], "O108": [1.23, 4.25, 9.55], "O109": [3.85, 2.57, 8.04], "O110": [8.52, 10.3, 2.91], "O111": [0.46, 5.19, 3.32], "O112": [2.63, 8.92, 11.02]}}, "gap_in_hse06_ev": 5.54, "gap_in_r2scan_ev": 4.41, "levels": [{"charges": "0/−1", "above_valence_edge_in_hse06_ev": 4.87, "below_conduction_edge_in_hse06_ev": 0.67, "above_valence_edge_in_r2scan_ev": 3.99}, {"charges": "−1/−2", "above_valence_edge_in_hse06_ev": 4.93, "below_conduction_edge_in_hse06_ev": 0.6, "above_valence_edge_in_r2scan_ev": 4.13}, {"charges": "0/−2", "above_valence_edge_in_hse06_ev": 4.9, "below_conduction_edge_in_hse06_ev": 0.63, "above_valence_edge_in_r2scan_ev": 4.06}], "vertical_levels": [{"from_charge": "−1", "to_charge": "0", "above_valence_edge_in_hse06_ev": 3.48, "below_conduction_edge_in_hse06_ev": 2.05}, {"from_charge": "−1", "to_charge": "−2", "above_valence_edge_in_hse06_ev": 6.28, "below_conduction_edge_in_hse06_ev": -0.75, "notes_on_hse06": ["Here it lies within the conduction band."]}, {"from_charge": "−2", "to_charge": "−1", "above_valence_edge_in_hse06_ev": 2.82, "below_conduction_edge_in_hse06_ev": 2.71}], "u_by_charge_in_hse06_ev": {"−1": 0.06}, "states_in_hse06": [{"charge": "0", "unpaired_electrons": 0, "lowest_of_the_charges_tried_at_fermi_levels": "below 4.87 eV", "unpaired_electrons_tried_in_either_method": [0], "starts": {"HSE06": 1, "r²SCAN": 2}, "largest_force_ev_per_angstrom": 0.042}, {"charge": "−1", "unpaired_electrons": 1, "carriers": "bound", "lowest_of_the_charges_tried_at_fermi_levels": "above 4.87 eV and below 4.93 eV", "correction_included_in_hse06_ev": 0.15, "atoms_with_most_spin": [{"atom": "Hf34", "spin": 0.36, "bonds": "O at 1.96, O at 1.97, O at 2.05, O at 2.27, O at 2.28 Å"}, {"atom": "Hf37", "spin": 0.16, "bonds": "O at 2.03, O at 2.05, O at 2.07, O at 2.08, O at 2.09, O at 2.28 Å"}], "other_minima": [{"uncorrected_energy_over_this_in_hse06_ev": 0.33, "unpaired_electrons": 1}, {"uncorrected_energy_over_this_in_hse06_ev": 0.79, "unpaired_electrons": 1}, {"uncorrected_energy_over_this_in_hse06_ev": 1.42, "unpaired_electrons": 1}], "unpaired_electrons_tried_in_either_method": [1], "starts": {"HSE06": 6, "r²SCAN": 12}, "largest_force_ev_per_angstrom": 0.017, "relaxed_positions_of_atoms_that_moved_over_0.15_angstrom": {"Hf37": [10.72, 8.05, 0.69], "O67": [0.32, 9.02, 9.83], "O68": [1.22, 6.79, 1.22]}}, {"charge": "−2", "unpaired_electrons": 0, "carriers": "bound", "lowest_of_the_charges_tried_at_fermi_levels": "above 4.93 eV", "correction_included_in_hse06_ev": 0.55, "shortest_new_or_shortened_unbridged_contacts_between_the_films_cations": ["Al18–Al19 at 2.81 Å"], "trapped_pairs": [{"what": "a pair of electrons", "mainly_on": [{"atom": "Al18", "share": 0.27, "bonds": "O at 1.79, O at 1.84, O at 1.90, O at 1.98, Al at 2.81, Hf at 3.25 Å"}, {"atom": "Al19", "share": 0.12, "bonds": "O at 1.80, O at 1.81, O at 1.84, O at 1.92, Al at 2.81 Å"}, {"atom": "Hf37", "share": 0.11, "bonds": "O at 2.06, O at 2.07, O at 2.07, O at 2.08, O at 2.11, O at 2.42, Al at 3.25 Å"}]}], "unpaired_electrons_tried_in_either_method": [0], "starts": {"HSE06": 1, "r²SCAN": 17}, "largest_force_ev_per_angstrom": 0.029, "relaxed_positions_of_atoms_that_moved_over_0.15_angstrom": {"Al19": [10.31, 8.77, 8.33], "Hf34": [1.36, 6.14, 10.2], "Hf37": [10.76, 8.1, 0.56], "Hf39": [0.89, 0.48, 0.71], "O47": [1.38, 11.28, 8.43], "O67": [-0.25, 7.47, 9.8], "O68": [1.2, 6.77, 1.24], "O101": [2.08, 4.53, 1.56]}}]}